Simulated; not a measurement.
{"series": "interstitial H in a stack of amorphous HfO₂ on monolayer WS₂, by its depth at interface 2, monolayer WS₂ over amorphous HfO₂", "what_changes": "its depth, and with it the local bonds and strain, and the potential of any built-in field, which in a glass is an accident of this small cell", "about": "These values are gathered from the members' own records, and the series may have further members that aren't given here. A pair of members is compared in the methods that have both. The methods disagree on it if two put it in opposite orders, each by more than any stated margin, and it's otherwise too close to tell if one is within that margin. Signs are counted likewise. A percentage is null where the mean size is within the margin. Agreement between methods doesn't show that they're right.", "quantities": [{"quantity": "the formation energy of charge +1, in eV, with atoms exchanged with their elements and the Fermi level at the valence edge of monolayer WS₂", "methods_and_checks": ["Plane-wave PAW DFT, with waves that fade out about a cutoff of 510 eV and end at 561, the one k-point (¼, ¼, ¼) and 0.01 eV of Gaussian smearing. The meta-GGA r²SCAN and the screened hybrid HSE06 each relaxed all the atoms, at a fixed lattice. In this stack r²SCAN has rVV10 and HSE06 has D3(BJ), and the others have no dispersion. In the model that corrects for periodic images, the sheet has its bulk crystal's permittivities over one layer's spacing, and a further 0.6 Å of vacuum, with smoothed edges, parts it from the insulator on each side. That width was fitted to the far atoms' potentials in 58 charged states of such stacks with glasses, and in five with h-BN. Each cell is a periodic stack of 200 to 350 atoms or so, and a charge's images are corrected for in a model of layered dielectrics. Each charge has the lowest form that a search found near that site with the charge kept at the defect. Where a level lies outside the stack's gap, one of its charges is only metastable, and may lie several eV over a form that gives its carrier to the bands. A layer's band edges are calculated apart, in the same functional on a k-mesh, and lined up by the potential at its inner atoms. They are the bulk material's, and lack a thin layer's confinement, though a monolayer's are those of the lone sheet. A crystal's have r²SCAN's shift from spin–orbit coupling, which nothing else has, and a glass's lie in the tails of its bands. Against 10 measured levels of dangling bonds at Si and SiC under SiO₂, HSE06 was 0.58 eV off on average (28% of the gap). That failed our check, as it did no better between like cases than predicting no change. On Si its +1/0 levels were on average 0.31 eV too low (28%), and its 0/−1 levels 0.13 eV too high (12%). On SiC those of a C adatom over a second-layer C, which may not be the measured centre, were 2.01 eV too high (62%). Against 46 measured levels of main-group defects in bulk crystals, placed in the middle of such stacks' channels, HSE06 gave a value for 43, and was 0.13 eV off on average (7% of the gap). That missed our marks, but beat predicting no change between like cases. Against 24 measured levels of transition metals placed likewise, HSE06 was 0.18 eV off on average (13% of the gap). That passed our check. Against 9 measured levels in insulators, which are less surely assigned, HSE06 gave a value for 7, and was 0.54 eV off on average (8% of the insulator's calculated gap), mostly too low. That missed our marks, but beat predicting no change between like cases. Against 36 measured valence offsets at insulators, HSE06 was 0.73 eV off on average (36% of their size), mostly too low. That missed our marks, but beat predicting no change between like cases. HSE06's isotropic hyperfine couplings were a median of 22% from 9 measured ones. That missed our marks, but beat predicting no change between like cases."], "members": [{"member": "5.8 Å into the amorphous HfO₂ from interface 1, monolayer WS₂ under amorphous HfO₂ (started beside O188)", "note": "In charge 0 the atoms ended in different forms in HSE06 and r²SCAN, so part of their difference is one of structure. In HSE06's charge 0 the H is no atom or hydride, but still a proton on an anion, and each electron beyond charge +1 lies on the stack's own atoms beside it.", "HSE06": -2.21, "HISS": -2.29, "r²SCAN": -1.83}, {"member": "0.5 Å into the amorphous HfO₂ from interface 2, monolayer WS₂ over amorphous HfO₂ (started beside O135)", "note": "In charge 0 the atoms ended in different forms in HSE06 and r²SCAN, so part of their difference is one of structure.", "HISS": -2.53, "r²SCAN": -1.9}, {"member": "0.5 Å into the amorphous HfO₂ from interface 2, monolayer WS₂ over amorphous HfO₂ (started beside S14)", "HISS": -2.52, "r²SCAN": -1.9}, {"member": "0.5 Å into the amorphous HfO₂ from interface 2, monolayer WS₂ over amorphous HfO₂ (started beside O146)", "note": "In charge +1 the atoms ended in different forms in HSE06 and r²SCAN, so part of their difference is one of structure.", "HISS": -2.52, "r²SCAN": -1.91}, {"member": "0.5 Å into the amorphous HfO₂ from interface 2, monolayer WS₂ over amorphous HfO₂ (started beside O149)", "HSE06": -2.39, "HISS": -2.52, "r²SCAN": -1.92}]}, {"quantity": "the level +1/−1, in eV over the valence edge of monolayer WS₂", "methods_and_checks": ["Plane-wave PAW DFT, with waves that fade out about a cutoff of 510 eV and end at 561, the one k-point (¼, ¼, ¼) and 0.01 eV of Gaussian smearing. The meta-GGA r²SCAN and the screened hybrid HSE06 each relaxed all the atoms, at a fixed lattice. In this stack r²SCAN has rVV10 and HSE06 has D3(BJ), and the others have no dispersion. In the model that corrects for periodic images, the sheet has its bulk crystal's permittivities over one layer's spacing, and a further 0.6 Å of vacuum, with smoothed edges, parts it from the insulator on each side. That width was fitted to the far atoms' potentials in 58 charged states of such stacks with glasses, and in five with h-BN. Each cell is a periodic stack of 200 to 350 atoms or so, and a charge's images are corrected for in a model of layered dielectrics. Each charge has the lowest form that a search found near that site with the charge kept at the defect. Where a level lies outside the stack's gap, one of its charges is only metastable, and may lie several eV over a form that gives its carrier to the bands. A layer's band edges are calculated apart, in the same functional on a k-mesh, and lined up by the potential at its inner atoms. They are the bulk material's, and lack a thin layer's confinement, though a monolayer's are those of the lone sheet. A crystal's have r²SCAN's shift from spin–orbit coupling, which nothing else has, and a glass's lie in the tails of its bands. Against 10 measured levels of dangling bonds at Si and SiC under SiO₂, HSE06 was 0.58 eV off on average (28% of the gap). That failed our check, as it did no better between like cases than predicting no change. On Si its +1/0 levels were on average 0.31 eV too low (28%), and its 0/−1 levels 0.13 eV too high (12%). On SiC those of a C adatom over a second-layer C, which may not be the measured centre, were 2.01 eV too high (62%). Against 46 measured levels of main-group defects in bulk crystals, placed in the middle of such stacks' channels, HSE06 gave a value for 43, and was 0.13 eV off on average (7% of the gap). That missed our marks, but beat predicting no change between like cases. Against 24 measured levels of transition metals placed likewise, HSE06 was 0.18 eV off on average (13% of the gap). That passed our check. Against 9 measured levels in insulators, which are less surely assigned, HSE06 gave a value for 7, and was 0.54 eV off on average (8% of the insulator's calculated gap), mostly too low. That missed our marks, but beat predicting no change between like cases. Against 36 measured valence offsets at insulators, HSE06 was 0.73 eV off on average (36% of their size), mostly too low. That missed our marks, but beat predicting no change between like cases. HSE06's isotropic hyperfine couplings were a median of 22% from 9 measured ones. That missed our marks, but beat predicting no change between like cases."], "members": [{"member": "in charge +1, 5.8 Å into the amorphous HfO₂ from interface 1, monolayer WS₂ under amorphous HfO₂; in charge −1, 6.3 Å into the amorphous HfO₂ from interface 2, monolayer WS₂ over amorphous HfO₂ (started beside O188)", "note": "In charge 0 the atoms ended in different forms in HSE06 and r²SCAN, so part of their difference is one of structure. In HSE06's charge 0 the H is no atom or hydride, but still a proton on an anion, and each electron beyond charge +1 lies on the stack's own atoms beside it.", "HSE06": 2.62, "HISS": 2.82, "TASK": 2.54, "r²SCAN": 2.27}, {"member": "in charge +1, 0.5 Å into the amorphous HfO₂ from interface 2, monolayer WS₂ over amorphous HfO₂; in charge −1, 0.4 Å into the amorphous HfO₂ from interface 2, monolayer WS₂ over amorphous HfO₂ (started beside O135)", "note": "In charge 0 the atoms ended in different forms in HSE06 and r²SCAN, so part of their difference is one of structure.", "HSE06": 2.72, "HISS": 2.9, "TASK": 2.6, "r²SCAN": 2.3}, {"member": "in charge +1, 0.5 Å into the amorphous HfO₂ from interface 2, monolayer WS₂ over amorphous HfO₂; in charge −1, 0.4 Å into the amorphous HfO₂ from interface 2, monolayer WS₂ over amorphous HfO₂ (started beside S14)", "HSE06": 2.72, "HISS": 2.9, "TASK": 2.6, "r²SCAN": 2.3}, {"member": "in charge +1, 0.5 Å into the amorphous HfO₂ from interface 2, monolayer WS₂ over amorphous HfO₂; in charge −1, 0.3 Å into the amorphous HfO₂ from interface 2, monolayer WS₂ over amorphous HfO₂ (started beside O146)", "note": "In charge +1 the atoms ended in different forms in HSE06 and r²SCAN, so part of their difference is one of structure.", "HSE06": 2.6, "HISS": 2.79, "TASK": 2.48, "r²SCAN": 2.18}, {"member": "in charge +1, 0.5 Å into the amorphous HfO₂ from interface 2, monolayer WS₂ over amorphous HfO₂; in charge −1, 0.2 Å into the amorphous HfO₂ from interface 2, monolayer WS₂ over amorphous HfO₂ (started beside O149)", "HSE06": 2.79, "HISS": 2.99, "TASK": 2.76, "r²SCAN": 2.4}], "agreement": {"margin": 0.05, "HISS against HSE06": {"on_each_member's_sign": {"agree": 5, "disagree": 0}, "on_each_pair's_order": {"agree": 8, "disagree": 0, "too_close_to_tell": 2}, "mean_difference": 0.19, "mean_absolute_difference_as_percent_of_the_mean_size": 7.1, "mean_absolute_difference_in_changes_between_members_as_percent_of_their_mean_size": 12.5}, "TASK against HSE06": {"on_each_member's_sign": {"agree": 5, "disagree": 0}, "on_each_pair's_order": {"agree": 8, "disagree": 0, "too_close_to_tell": 2}, "mean_difference": -0.094, "mean_absolute_difference_as_percent_of_the_mean_size": 3.5, "mean_absolute_difference_in_changes_between_members_as_percent_of_their_mean_size": 45.8}, "r²SCAN against HSE06": {"on_each_member's_sign": {"agree": 5, "disagree": 0}, "on_each_pair's_order": {"agree": 6, "disagree": 0, "too_close_to_tell": 4}, "mean_difference": -0.4, "mean_absolute_difference_as_percent_of_the_mean_size": 14.9, "mean_absolute_difference_in_changes_between_members_as_percent_of_their_mean_size": 35.4}}}, {"quantity": "the level +1/0, in eV over the valence edge of monolayer WS₂", "methods_and_checks": ["Plane-wave PAW DFT, with waves that fade out about a cutoff of 510 eV and end at 561, the one k-point (¼, ¼, ¼) and 0.01 eV of Gaussian smearing. The meta-GGA r²SCAN and the screened hybrid HSE06 each relaxed all the atoms, at a fixed lattice. In this stack r²SCAN has rVV10 and HSE06 has D3(BJ), and the others have no dispersion. In the model that corrects for periodic images, the sheet has its bulk crystal's permittivities over one layer's spacing, and a further 0.6 Å of vacuum, with smoothed edges, parts it from the insulator on each side. That width was fitted to the far atoms' potentials in 58 charged states of such stacks with glasses, and in five with h-BN. Each cell is a periodic stack of 200 to 350 atoms or so, and a charge's images are corrected for in a model of layered dielectrics. Each charge has the lowest form that a search found near that site with the charge kept at the defect. Where a level lies outside the stack's gap, one of its charges is only metastable, and may lie several eV over a form that gives its carrier to the bands. A layer's band edges are calculated apart, in the same functional on a k-mesh, and lined up by the potential at its inner atoms. They are the bulk material's, and lack a thin layer's confinement, though a monolayer's are those of the lone sheet. A crystal's have r²SCAN's shift from spin–orbit coupling, which nothing else has, and a glass's lie in the tails of its bands. Against 10 measured levels of dangling bonds at Si and SiC under SiO₂, HSE06 was 0.58 eV off on average (28% of the gap). That failed our check, as it did no better between like cases than predicting no change. On Si its +1/0 levels were on average 0.31 eV too low (28%), and its 0/−1 levels 0.13 eV too high (12%). On SiC those of a C adatom over a second-layer C, which may not be the measured centre, were 2.01 eV too high (62%). Against 46 measured levels of main-group defects in bulk crystals, placed in the middle of such stacks' channels, HSE06 gave a value for 43, and was 0.13 eV off on average (7% of the gap). That missed our marks, but beat predicting no change between like cases. Against 24 measured levels of transition metals placed likewise, HSE06 was 0.18 eV off on average (13% of the gap). That passed our check. Against 9 measured levels in insulators, which are less surely assigned, HSE06 gave a value for 7, and was 0.54 eV off on average (8% of the insulator's calculated gap), mostly too low. That missed our marks, but beat predicting no change between like cases. Against 36 measured valence offsets at insulators, HSE06 was 0.73 eV off on average (36% of their size), mostly too low. That missed our marks, but beat predicting no change between like cases. HSE06's isotropic hyperfine couplings were a median of 22% from 9 measured ones. That missed our marks, but beat predicting no change between like cases."], "members": [{"member": "in charge +1, 5.8 Å into the amorphous HfO₂ from interface 1, monolayer WS₂ under amorphous HfO₂; in charge 0, 5.6 Å into the amorphous HfO₂ from interface 2, monolayer WS₂ over amorphous HfO₂ (started beside O188)", "note": "In HSE06 these two charges are never the lowest together. In charge 0 the atoms ended in different forms in HSE06 and r²SCAN, so part of their difference is one of structure. In HSE06's charge 0 the H is no atom or hydride, but still a proton on an anion, and each electron beyond charge +1 lies on the stack's own atoms beside it.", "HSE06": 4.53, "HISS": 4.85, "TASK": 4.7, "r²SCAN": 4.27}, {"member": "in charge +1, 0.5 Å into the amorphous HfO₂ from interface 2, monolayer WS₂ over amorphous HfO₂; in charge 0, 0.4 Å into the monolayer WS₂ from interface 2, monolayer WS₂ over amorphous HfO₂ (started beside O135)", "note": "In HSE06 these two charges are never the lowest together. In charge 0 the atoms ended in different forms in HSE06 and r²SCAN, so part of their difference is one of structure.", "HSE06": 4.19, "HISS": 4.42, "TASK": 4.05}, {"member": "in charge +1, 0.5 Å into the amorphous HfO₂ from interface 2, monolayer WS₂ over amorphous HfO₂; in charge 0, 0.4 Å into the monolayer WS₂ from interface 2, monolayer WS₂ over amorphous HfO₂ (started beside S14)", "note": "In HSE06 these two charges are never the lowest together.", "HSE06": 4.25, "HISS": 4.48, "TASK": 4.2, "r²SCAN": 3.75}, {"member": "in charge +1, 0.5 Å into the amorphous HfO₂ from interface 2, monolayer WS₂ over amorphous HfO₂; in charge 0, 0.4 Å into the monolayer WS₂ from interface 2, monolayer WS₂ over amorphous HfO₂ (started beside O146)", "note": "In HSE06 these two charges are never the lowest together. In charge +1 the atoms ended in different forms in HSE06 and r²SCAN, so part of their difference is one of structure.", "HSE06": 4.27, "HISS": 4.52, "TASK": 4.09, "r²SCAN": 3.74}, {"member": "in charge +1, 0.5 Å into the amorphous HfO₂ from interface 2, monolayer WS₂ over amorphous HfO₂; in charge 0, 0.4 Å into the monolayer WS₂ from interface 2, monolayer WS₂ over amorphous HfO₂ (started beside O149)", "note": "In HSE06 these two charges are never the lowest together.", "HSE06": 4.21, "HISS": 4.46, "TASK": 4.07, "r²SCAN": 3.75}]}, {"quantity": "the formation energy of charge −1, in eV, with atoms exchanged with their elements and the Fermi level at the valence edge of monolayer WS₂", "methods_and_checks": ["Plane-wave PAW DFT, with waves that fade out about a cutoff of 510 eV and end at 561, the one k-point (¼, ¼, ¼) and 0.01 eV of Gaussian smearing. The meta-GGA r²SCAN and the screened hybrid HSE06 each relaxed all the atoms, at a fixed lattice. In this stack r²SCAN has rVV10 and HSE06 has D3(BJ), and the others have no dispersion. In the model that corrects for periodic images, the sheet has its bulk crystal's permittivities over one layer's spacing, and a further 0.6 Å of vacuum, with smoothed edges, parts it from the insulator on each side. That width was fitted to the far atoms' potentials in 58 charged states of such stacks with glasses, and in five with h-BN. Each cell is a periodic stack of 200 to 350 atoms or so, and a charge's images are corrected for in a model of layered dielectrics. Each charge has the lowest form that a search found near that site with the charge kept at the defect. Where a level lies outside the stack's gap, one of its charges is only metastable, and may lie several eV over a form that gives its carrier to the bands. A layer's band edges are calculated apart, in the same functional on a k-mesh, and lined up by the potential at its inner atoms. They are the bulk material's, and lack a thin layer's confinement, though a monolayer's are those of the lone sheet. A crystal's have r²SCAN's shift from spin–orbit coupling, which nothing else has, and a glass's lie in the tails of its bands. Against 10 measured levels of dangling bonds at Si and SiC under SiO₂, HSE06 was 0.58 eV off on average (28% of the gap). That failed our check, as it did no better between like cases than predicting no change. On Si its +1/0 levels were on average 0.31 eV too low (28%), and its 0/−1 levels 0.13 eV too high (12%). On SiC those of a C adatom over a second-layer C, which may not be the measured centre, were 2.01 eV too high (62%). Against 46 measured levels of main-group defects in bulk crystals, placed in the middle of such stacks' channels, HSE06 gave a value for 43, and was 0.13 eV off on average (7% of the gap). That missed our marks, but beat predicting no change between like cases. Against 24 measured levels of transition metals placed likewise, HSE06 was 0.18 eV off on average (13% of the gap). That passed our check. Against 9 measured levels in insulators, which are less surely assigned, HSE06 gave a value for 7, and was 0.54 eV off on average (8% of the insulator's calculated gap), mostly too low. That missed our marks, but beat predicting no change between like cases. Against 36 measured valence offsets at insulators, HSE06 was 0.73 eV off on average (36% of their size), mostly too low. That missed our marks, but beat predicting no change between like cases. HSE06's isotropic hyperfine couplings were a median of 22% from 9 measured ones. That missed our marks, but beat predicting no change between like cases."], "members": [{"member": "6.3 Å into the amorphous HfO₂ from interface 2, monolayer WS₂ over amorphous HfO₂ (started beside O188)", "note": "In charge 0 the atoms ended in different forms in HSE06 and r²SCAN, so part of their difference is one of structure. In HSE06's charge 0 the H is no atom or hydride, but still a proton on an anion, and each electron beyond charge +1 lies on the stack's own atoms beside it.", "HSE06": 3.02, "HISS": 3.35, "r²SCAN": 2.72}, {"member": "0.4 Å into the amorphous HfO₂ from interface 2, monolayer WS₂ over amorphous HfO₂ (started beside O135)", "note": "In charge 0 the atoms ended in different forms in HSE06 and r²SCAN, so part of their difference is one of structure.", "HSE06": 3.01, "HISS": 3.27}, {"member": "0.4 Å into the amorphous HfO₂ from interface 2, monolayer WS₂ over amorphous HfO₂ (started beside S14)", "HSE06": 3.01, "HISS": 3.27}, {"member": "0.3 Å into the amorphous HfO₂ from interface 2, monolayer WS₂ over amorphous HfO₂ (started beside O146)", "note": "In charge +1 the atoms ended in different forms in HSE06 and r²SCAN, so part of their difference is one of structure.", "HSE06": 2.77, "HISS": 3.05, "r²SCAN": 2.44}, {"member": "0.2 Å into the amorphous HfO₂ from interface 2, monolayer WS₂ over amorphous HfO₂ (started beside O149)", "HSE06": 3.19, "HISS": 3.46, "r²SCAN": 2.89}]}, {"quantity": "the level 0/−1, in eV over the valence edge of monolayer WS₂", "methods_and_checks": ["Plane-wave PAW DFT, with waves that fade out about a cutoff of 510 eV and end at 561, the one k-point (¼, ¼, ¼) and 0.01 eV of Gaussian smearing. The meta-GGA r²SCAN and the screened hybrid HSE06 each relaxed all the atoms, at a fixed lattice. In this stack r²SCAN has rVV10 and HSE06 has D3(BJ), and the others have no dispersion. In the model that corrects for periodic images, the sheet has its bulk crystal's permittivities over one layer's spacing, and a further 0.6 Å of vacuum, with smoothed edges, parts it from the insulator on each side. That width was fitted to the far atoms' potentials in 58 charged states of such stacks with glasses, and in five with h-BN. Each cell is a periodic stack of 200 to 350 atoms or so, and a charge's images are corrected for in a model of layered dielectrics. Each charge has the lowest form that a search found near that site with the charge kept at the defect. Where a level lies outside the stack's gap, one of its charges is only metastable, and may lie several eV over a form that gives its carrier to the bands. A layer's band edges are calculated apart, in the same functional on a k-mesh, and lined up by the potential at its inner atoms. They are the bulk material's, and lack a thin layer's confinement, though a monolayer's are those of the lone sheet. A crystal's have r²SCAN's shift from spin–orbit coupling, which nothing else has, and a glass's lie in the tails of its bands. Against 10 measured levels of dangling bonds at Si and SiC under SiO₂, HSE06 was 0.58 eV off on average (28% of the gap). That failed our check, as it did no better between like cases than predicting no change. On Si its +1/0 levels were on average 0.31 eV too low (28%), and its 0/−1 levels 0.13 eV too high (12%). On SiC those of a C adatom over a second-layer C, which may not be the measured centre, were 2.01 eV too high (62%). Against 46 measured levels of main-group defects in bulk crystals, placed in the middle of such stacks' channels, HSE06 gave a value for 43, and was 0.13 eV off on average (7% of the gap). That missed our marks, but beat predicting no change between like cases. Against 24 measured levels of transition metals placed likewise, HSE06 was 0.18 eV off on average (13% of the gap). That passed our check. Against 9 measured levels in insulators, which are less surely assigned, HSE06 gave a value for 7, and was 0.54 eV off on average (8% of the insulator's calculated gap), mostly too low. That missed our marks, but beat predicting no change between like cases. Against 36 measured valence offsets at insulators, HSE06 was 0.73 eV off on average (36% of their size), mostly too low. That missed our marks, but beat predicting no change between like cases. HSE06's isotropic hyperfine couplings were a median of 22% from 9 measured ones. That missed our marks, but beat predicting no change between like cases."], "members": [{"member": "in charge 0, 5.6 Å into the amorphous HfO₂ from interface 2, monolayer WS₂ over amorphous HfO₂; in charge −1, 6.3 Å into the amorphous HfO₂ from interface 2, monolayer WS₂ over amorphous HfO₂ (started beside O188)", "note": "In HSE06 these two charges are never the lowest together. In charge 0 the atoms ended in different forms in HSE06 and r²SCAN, so part of their difference is one of structure. In HSE06's charge 0 the H is no atom or hydride, but still a proton on an anion, and each electron beyond charge +1 lies on the stack's own atoms beside it.", "HSE06": 0.7, "HISS": 0.78, "TASK": 0.38, "r²SCAN": 0.28}, {"member": "in charge 0, 0.4 Å into the monolayer WS₂ from interface 2, monolayer WS₂ over amorphous HfO₂; in charge −1, 0.4 Å into the amorphous HfO₂ from interface 2, monolayer WS₂ over amorphous HfO₂ (started beside O135)", "note": "In HSE06 these two charges are never the lowest together. In charge 0 the atoms ended in different forms in HSE06 and r²SCAN, so part of their difference is one of structure."}, {"member": "in charge 0, 0.4 Å into the monolayer WS₂ from interface 2, monolayer WS₂ over amorphous HfO₂; in charge −1, 0.4 Å into the amorphous HfO₂ from interface 2, monolayer WS₂ over amorphous HfO₂ (started beside S14)", "note": "In HSE06 these two charges are never the lowest together.", "HSE06": 1.18, "HISS": 1.32, "TASK": 0.99, "r²SCAN": 0.84}, {"member": "in charge 0, 0.4 Å into the monolayer WS₂ from interface 2, monolayer WS₂ over amorphous HfO₂; in charge −1, 0.3 Å into the amorphous HfO₂ from interface 2, monolayer WS₂ over amorphous HfO₂ (started beside O146)", "note": "In HSE06 these two charges are never the lowest together. In charge +1 the atoms ended in different forms in HSE06 and r²SCAN, so part of their difference is one of structure.", "HSE06": 0.92, "HISS": 1.05, "TASK": 0.87, "r²SCAN": 0.62}, {"member": "in charge 0, 0.4 Å into the monolayer WS₂ from interface 2, monolayer WS₂ over amorphous HfO₂; in charge −1, 0.2 Å into the amorphous HfO₂ from interface 2, monolayer WS₂ over amorphous HfO₂ (started beside O149)", "note": "In HSE06 these two charges are never the lowest together.", "HSE06": 1.37, "HISS": 1.52, "TASK": 1.45, "r²SCAN": 1.06}]}, {"quantity": "the formation energy of charge 0, in eV, with atoms exchanged with their elements", "methods_and_checks": ["Plane-wave PAW DFT, with waves that fade out about a cutoff of 510 eV and end at 561, the one k-point (¼, ¼, ¼) and 0.01 eV of Gaussian smearing. The meta-GGA r²SCAN and the screened hybrid HSE06 each relaxed all the atoms, at a fixed lattice. In this stack r²SCAN has rVV10 and HSE06 has D3(BJ), and the others have no dispersion. In the model that corrects for periodic images, the sheet has its bulk crystal's permittivities over one layer's spacing, and a further 0.6 Å of vacuum, with smoothed edges, parts it from the insulator on each side. That width was fitted to the far atoms' potentials in 58 charged states of such stacks with glasses, and in five with h-BN. Each cell is a periodic stack of 200 to 350 atoms or so, and a charge's images are corrected for in a model of layered dielectrics. Each charge has the lowest form that a search found near that site with the charge kept at the defect. Where a level lies outside the stack's gap, one of its charges is only metastable, and may lie several eV over a form that gives its carrier to the bands. A layer's band edges are calculated apart, in the same functional on a k-mesh, and lined up by the potential at its inner atoms. They are the bulk material's, and lack a thin layer's confinement, though a monolayer's are those of the lone sheet. A crystal's have r²SCAN's shift from spin–orbit coupling, which nothing else has, and a glass's lie in the tails of its bands. Against 10 measured levels of dangling bonds at Si and SiC under SiO₂, HSE06 was 0.58 eV off on average (28% of the gap). That failed our check, as it did no better between like cases than predicting no change. On Si its +1/0 levels were on average 0.31 eV too low (28%), and its 0/−1 levels 0.13 eV too high (12%). On SiC those of a C adatom over a second-layer C, which may not be the measured centre, were 2.01 eV too high (62%). Against 46 measured levels of main-group defects in bulk crystals, placed in the middle of such stacks' channels, HSE06 gave a value for 43, and was 0.13 eV off on average (7% of the gap). That missed our marks, but beat predicting no change between like cases. Against 24 measured levels of transition metals placed likewise, HSE06 was 0.18 eV off on average (13% of the gap). That passed our check. Against 9 measured levels in insulators, which are less surely assigned, HSE06 gave a value for 7, and was 0.54 eV off on average (8% of the insulator's calculated gap), mostly too low. That missed our marks, but beat predicting no change between like cases. Against 36 measured valence offsets at insulators, HSE06 was 0.73 eV off on average (36% of their size), mostly too low. That missed our marks, but beat predicting no change between like cases. HSE06's isotropic hyperfine couplings were a median of 22% from 9 measured ones. That missed our marks, but beat predicting no change between like cases."], "members": [{"member": "5.6 Å into the amorphous HfO₂ from interface 2, monolayer WS₂ over amorphous HfO₂ (started beside O188)", "note": "In charge 0 the atoms ended in different forms in HSE06 and r²SCAN, so part of their difference is one of structure. In HSE06's charge 0 the H is no atom or hydride, but still a proton on an anion, and each electron beyond charge +1 lies on the stack's own atoms beside it.", "HSE06": 2.32, "HISS": 2.56, "r²SCAN": 2.44}, {"member": "0.4 Å into the monolayer WS₂ from interface 2, monolayer WS₂ over amorphous HfO₂ (started beside O135)", "note": "In charge 0 the atoms ended in different forms in HSE06 and r²SCAN, so part of their difference is one of structure.", "HSE06": 1.77, "HISS": 1.9}, {"member": "0.4 Å into the monolayer WS₂ from interface 2, monolayer WS₂ over amorphous HfO₂ (started beside S14)", "HSE06": 1.83, "HISS": 1.95, "r²SCAN": 1.85}, {"member": "0.4 Å into the monolayer WS₂ from interface 2, monolayer WS₂ over amorphous HfO₂ (started beside O149)", "HSE06": 1.82, "HISS": 1.94, "r²SCAN": 1.83}, {"member": "0.4 Å into the monolayer WS₂ from interface 2, monolayer WS₂ over amorphous HfO₂ (started beside O146)", "note": "In charge +1 the atoms ended in different forms in HSE06 and r²SCAN, so part of their difference is one of structure.", "HSE06": 1.85, "HISS": 2.0, "r²SCAN": 1.82}]}]}